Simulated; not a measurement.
{"formula": "Mg2Ti2Ir3", "space_group": "R-3m", "property": "optical response and colour of a metal", "method": {"name": "r²SCAN", "program": "dft", "known_error": "In our tests on 21 metals, its reflectance near 633 nm missed the measured one by 4 percentage points in the median, but by 19 to 28 in copper, TiN and AuAl₂, and in an earlier test by 38 in VN."}, "notes": ["The spectrum is that of independent particles, without local fields or spin–orbit coupling. The free electrons' damping isn't calculated, but taken as 0.1 eV. The transitions between bands are smeared by 0.1 eV, and their lifetimes, which would smooth peaks and dips, are left out.", "A reflectance is a flat surface's at normal incidence, and the colour is that of its mirror reflection in daylight. They and ε are means over polarisations. The film is free-standing and has that mean ε, and the sunlight is AM1.5G. The sphere is far smaller than the wavelength, and a value for a range is a mean over photon energy. The dip is the lowest clear local minimum from 390 to 750 nm, and its place is only rough.", "The lowest plasmon is taken as the first energy at which ε₁ rises through zero with an ε₂ under 2, or under 5 if that zero is sharp. The strongest peak of energy loss can lie far higher. Over 8 eV ε₁ often grazes zero, so the plasmon can be many eV wide, and another zero could have counted. Its energy hasn't been tested against measurement."], "structure": {"cell": {"a": 4.37, "c": 21.213}, "sites": [["Mg", "6c", 0, 0, 0.1308], ["Ti", "6c", 0, 0, 0.3811], ["Ir", "3a", 0, 0, 0], ["Ir", "6c", 0, 0, 0.2608]], "relaxed_in": "r²SCAN", "starting_structure": "a calculated one from the Alexandria database"}, "values": {"unscreened_plasma_energy_of_free_electrons_eV": 3.76, "least_unscreened_plasma_energy_over_polarisations_eV": 2.87, "polarisation_of_plasmon_and_onset": "across c", "lowest_plasmon_eV": 14.15, "interband_onset_eV": null, "reflectance_percent": {"450 nm": 44, "550 nm": 45, "633 nm": 49, "650 nm": 50}, "permittivity_at_633_nm": {"ε1": 3.6, "ε2": 16}, "dip_in_reflectance": {"wavelength_nm": 460, "reflectance_percent": 42}, "interband_ε2": {"0.5 eV": 62, "0.75 eV": 54, "1 eV": 34, "1.25 eV": 27, "1.5 eV": 20, "2 eV": 15, "3 eV": 20, "5 eV": 10}, "colour_CIELAB": {"L*": 74, "a*": 1, "b*": 1, "C*": 2}, "sunlight_absorbed_by_an_opaque_piece_percent": 45, "daylight_through_a_10_nm_film_percent": 27, "width_of_hyperbolic_range_eV": 0.0, "absorption_of_a_small_sphere_in_water_um2_per_um3": {"400 to 700 nm": 12, "700 to 1350 nm": 5.9}, "mean_interband_ε2_from_800_to_2500_nm": 38}, "ground_state": {"method": "r²SCAN", "program": "dft", "energy_above_hull_meV_per_atom": 78, "magnetic_order": "none"}, "notes_on_the_results": {"notes": ["The free electrons' plasma energy is 3.76 eV (4.1 across c and 2.9 along c). The plasmon is given for light polarised across c, where the crystal conducts best. That polarisation's ε₁ first rises through zero at 1.45 eV, but with an ε₂ of 18 that is too damped to count as a plasmon. The lowest zero that is sharp, or has little loss, is the plasmon at 14.15 eV.", "Up to 8 eV, the mean ε₂ of the transitions between bands has a local peak of 24 at 3.2 eV. For light polarised across c, the ε₂ of the transitions between bands is already over 1 at 0.3 eV, the lowest energy that is looked at, so no onset is given. A clear window, in which it stays under 1 just above the plasmon, is looked for only where the plasmon lies under 5 eV.", "At 633 nm, by axis, ε is 7.5 + 18i across c and −4.1 + 12i along c. Depending on the polarisation, it reflects 47% across c and 53% along c, a contrast of 7 points by the unrounded values.", "Between 0.5 and 5 eV, a small sphere of it in water absorbs with its most prominent peak at 2.60 eV, where its cross-section for each volume is 14 μm² per μm³ and ε is 4.4 + 11i for the polarisation that absorbs most. By 5 eV that cross-section has risen further, to 55. The sphere's plasmon needs ε₁ near −3.5 and a small ε₂.", "From 3.72 eV to 4.80 eV, ε₁ is negative for one polarisation and positive for another, and that is the widest of several such stretches. But to count as hyperbolic it has to be larger in size than ε₂ in both, and no such range is 0.05 eV wide. Within that stretch it comes nearest at 3.96 eV, where ε is −5.3 + 17i across c and 3.0 + 12i along c."]}, "run_times": {"this_property": ["r²SCAN single point with independent-particle optics (7 atoms, 500 k-points, 110 bands, k·p interpolation between the k-points): 79 s on 4 vCPUs (Intel Xeon)."]}}